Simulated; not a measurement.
{"formula": "Ca8MgPt2", "space_group": "C2/m", "property": "orbital make-up of the electronic states", "method": {"name": "r²SCAN, with Löwdin's projections of the states", "program": "our DFT code", "known_error": "In our tests on 61 crystals, our DFT code and VASP agreed within 0.05 eV on a centre and 1 point on a share nine times in ten, but another choice of orbitals often changes a share by 10 to 60% of itself, and typically moves a centre by 0.1 eV, or by 0.3 for an early metal's d and 0.7 for a metal's p."}, "notes": ["Our DFT code projects the states on free atoms' orbitals, made orthogonal by Löwdin's method, and our own script averages over energy, so counts and shares are approximate.", "A shell's centre is the mean energy of the middle 80% of its filled states, over all its element's atoms, and its marks are the means around their 10% and 90% points. Its count includes its share of the bonds, so a formally empty shell has one too.", "Energies are from the Fermi level, and states are counted down to −12 eV. A shell may have gaps between its marks, so its centre is a mean and needn't be a level. Weight in a distant band can pull a mark far out, and the centre too.", "Densities of states are of both spins, and are converged to about 5%, except beside narrow peaks and in dips. Those at the Fermi level are averaged over about 0.1 eV, so beside a steep edge they take in its tail.", "The empty d shell of Ca is projected on for the shares, and not for the counts.", "The d shell of Ca is wide enough to take in part of the neighbours' states, so its weight at the Fermi level can be too high.", "These states are calculated without spin–orbit coupling, which would split Pt 5d."], "caution": "Some of these results are doubtful; see the notes after them.", "values": {"filled_shells": {"Pt 5d": {"electrons_per_atom": 9.5, "centre_eV": -3.13, "lower_mark_eV": -3.3, "upper_mark_eV": -2.9}}, "states_at_the_fermi_level_per_eV_per_atom": 0.78, "mean_states_per_eV_per_atom_in_ranges_from_the_fermi_level": {"−1.5 to 0 eV": 0.5, "−0.3 to 0 eV": 0.67, "0 to 0.3 eV": 0.7, "0 to 1.5 eV": 0.95}, "shares_at_the_fermi_level_percent": {"Ca 3d": 58, "Pt 5d": 2, "the rest": 40}, "states_at_the_fermi_level_per_eV_per_atom_of_its_element": {"Ca 3d": 0.62, "Pt 5d": 0.094}}, "structure": {"cell": {"a": 9.195, "b": 13.534, "c": 5.8, "beta": 102.24}, "sites": [["Ca", "4g", 0, 0.2532, 0], ["Ca", "4i", 0.387, 0, 0.2133], ["Ca", "8j", 0.1954, 0.1358, 0.5812], ["Mg", "2a", 0, 0, 0], ["Pt", "4h", 0, 0.3158, 0.5]], "relaxed_in": "r²SCAN", "starting_structure": "a calculated one from the Alexandria database"}, "ground_state": {"method": "r²SCAN", "program": "our DFT code", "energy_above_hull_meV_per_atom": 42, "magnetic_order": "none"}, "notes_on_the_results": {"notes": ["Within 1.5 eV of the Fermi level the density of states, per eV and atom and averaged over about 0.1 eV, is highest (1.25) at +1.25 eV. Within 1.5 eV of the Fermi level it is lowest (0.30) at −1.20 eV.", "The rest of the states lies in shells that aren't named, such as most elements' outer s, or in no orbital, as between the atoms. At the Fermi level it is so large that the named shells are a poor description. Most metals' empty p shells aren't projected on, so their neighbours' counts and shares take in part of that weight."]}, "run_times": {"this_property": ["Our DFT code, r²SCAN single point with density of states, 2 runs (11 atoms, 150 k-points, 972-point k-mesh for the density of states): 48 to 49 s each on 16 vCPUs (AMD EPYC).", "Of these, the runs added for the analysis of the shells (methods run: r²SCAN) used 13 vCPU-minutes.", "Of these, the runs added for the analysis of the Fermi level (methods run: r²SCAN) used 13 vCPU-minutes.", "A calculation may also rest on runs that weren't added for it."]}}